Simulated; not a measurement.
{"formula": "YbPo", "space_group": "Fm-3m", "property": "relaxed structure and formation energy", "method": {"name": "r²SCAN+rVV10", "program": "our DFT code", "known_error": "On compounds with a large volume per atom in our tests, it missed measured formation enthalpies by 0.06 eV per atom and volumes by 1.7% on average."}, "notes": ["A learned potential took the relaxation's first steps, and DFT finished it. No distortion of lower symmetry was looked for, except any that an order of spins or orbitals brings, so the crystal may be unstable against one.", "The hull is built from a list of measured and predicted phases of these elements, in the same method. Most of those were relaxed by a learned potential and then loosely by DFT, which in a few left the potential's cell as it was.", "Without spin–orbit coupling, which lowers free atoms of Tl, Pb, Bi and Po, the cohesive energy is too high.", "The density takes Po's mass number as 209.", "Nearly all the compounds of Po from which the hull is built are copies of like elements' compounds, so a missing competing phase is likelier than usual.", "r²SCAN binds trivalent Yb too weakly, by about 0.6 eV for each Yb atom beyond its usual error, and divalent YbCl₂ by 0.4, in our tests against measurement. It also puts Yb's filled 4f levels too high, which narrows the gap of a compound of divalent Yb or closes it.", "Polonium has no stable isotope, so this crystal is radioactive."], "caution": "Some of these results are doubtful; see the notes after them.", "structure": {"cell": {"a": 6.407}, "sites": [["Yb", "4a", 0, 0, 0], ["Po", "4b", 0.5, 0.5, 0.5]], "relaxed_in": "r²SCAN+rVV10", "before_relaxation": {"source": "a measured one from the Crystallography Open Database", "space_group": "Fm-3m", "cell": {"a": 6.542}, "sites": [["Yb", "4a", 0, 0, 0], ["Po", "4b", 0.5, 0.5, 0.5]]}}, "values": {"formation_energy_eV_per_atom": -1.506, "energy_above_hull_meV_per_atom": 0, "cohesive_energy_eV_per_atom": 3.85, "band_gap_eV": 0.0, "states_at_fermi_level_per_eV_per_atom": 0.28, "unenhanced_sommerfeld_coefficient_mJ_per_K2_per_mol_of_atoms": 0.66, "density_g_per_cm3": 9.65, "volume_Å3_per_atom": 32.88, "magnetic_order": "none", "formation_energy_with_spin_orbit_eV_per_atom": -1.354, "band_gap_with_spin_orbit_eV": 0.0, "states_at_fermi_level_with_spin_orbit_per_eV_per_atom": null, "dimensions_of_bonding": 3, "is_polar": false, "nearest_neighbours_Å": {"Yb–Po": 3.2}, "neighbours": {"Yb": "6 Po at 3.20 Å [octahedron]", "Po": "6 Yb at 3.20 Å [octahedron]"}, "lowest_mixture_of_other_formulas": [{"formula": "Yb4Po3", "space_group": "I-43d", "share_of_atoms": 0.5, "formation_energy_eV_per_atom": -1.092, "structure_is_by_analogy": true}, {"formula": "Yb3Po4", "space_group": "Pnma", "share_of_atoms": 0.5, "formation_energy_eV_per_atom": -1.27, "structure_is_by_analogy": true}], "energy_above_that_mixture_meV_per_atom": -325}, "measured": ["Measured at an unlisted temperature: a = 6.542 Å (Kershner et al., Journal of Inorganic and Nuclear Chemistry 28, 1581, 1966; COD 4031185). The relaxed volume is 6.1% smaller.", "Measured: volume 35.00 Å³/atom (diffraction)."], "notes_on_the_results": {"notes": ["One compound that might be among its lowest competing phases, Yb₂Po₃ (structure by analogy, space group P2_1/m, with 30 atoms in its primitive cell), went uncalculated, so the energy above the hull may be too low.", "The values with spin–orbit coupling rest on a further run, with no atom moved. All the others leave it out. In our tests on six compounds, our DFT code and VASP differed by 0.01 eV per atom on average in the coupling's effect on the formation energy. The states vary steeply with energy near the Fermi level, so their average can be far from the density at that level itself.", "The states at the Fermi level are averaged over about 0.1 eV. Its bands overlap so little that this average may be what gives it most of them, so they and the Sommerfeld coefficient are only rough.", "Its volume ends 6% smaller than in the measured structure from which it began, which is beyond the usual error.", "The formation energy is relative to fcc Yb and simple cubic Po.", "Another structure of this formula, one built by analogy with a form of TmTe, in space group P6_3/mmc, lies 36 meV per atom above the crystal.", "The relaxed crystal is itself among the listed phases, and the Materials Project or the COD lists a sample in its space group.", "No lower state came from starting with parallel spins.", "It has no gap, as the valence and conduction bands overlap, by at least 0.17 eV.", "With spin–orbit coupling it has no gap, as the valence and conduction bands overlap by at least 0.12 eV. Without it there is none, as they overlap by at least 0.17 eV. The two overlaps come from different k-points, so a change in them needn't all be the coupling's."]}, "run_times": {"relaxation_and_ground_state": ["Our DFT code, r²SCAN+rVV10 single point, 4 runs (2 atoms): from 6 s (1,024 k-points, light settings) to 15 s (1,024 k-points, spin-polarised, light settings) on 4 vCPUs (AMD EPYC), summing to 38 s.", "Our DFT code, r²SCAN+rVV10 relaxation, 2 runs (2 atoms): 28 s (15×15×15 k-mesh, 2 steps) and 97 s (11×11×11 k-mesh, 14 steps) on 4 vCPUs (AMD EPYC).", "Our DFT code, r²SCAN+rVV10 single point with band energies, 3 runs (2 atoms, 9×9×9 k-mesh): from 8 s (bands at 8 k-points) to 14 s (bands at 376 k-points) on 4 vCPUs (AMD EPYC), summing to 36 s.", "Our DFT code, r²SCAN+rVV10 single point with density of states (2 atoms, 13×13×13 k-mesh): 19 s on 4 vCPUs (AMD EPYC).", "Our DFT code, r²SCAN+rVV10+SOC single point with density of states (2 atoms, 13×13×13 k-mesh): 17 s on 16 vCPUs (AMD EPYC).", "Our DFT code, r²SCAN+rVV10+SOC single point with band energies (2 atoms, 13×13×13 k-mesh, bands at 8 k-points): 52 s on 4 vCPUs (AMD EPYC).", "Together these used 23 vCPU-minutes."]}}